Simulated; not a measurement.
{"material": "amorphous Y₀.₈Si₀.₂O₁.₆ on monolayer WSe₂", "family": "amorphous insulators on monolayer channels", "design": {"channel": "WSe2", "host": "Y", "guest": "Si", "share": 0.2, "nitrogen": 0}, "what": "one periodic stack of amorphous Y₀.₈Si₀.₂O₁.₆ and monolayer WSe₂, with two interfaces", "formula": "W12Y36H8O76Se24Si9", "method": "A stack is periodic, with one perfect trigonal prismatic sheet of 12 formula units between the two faces of a film of the insulator. The film was melted and quenched alone by the learned potential PET-MAD, with every mass set to 25 u, and four hydrogens on each face, which extra anions balance (two H₂O in an oxide). Restraints kept it within 21 Å, the anions apart, and each hydrogen on an anion near its face. That potential, with D3's dispersion, laid the sheet on the film and set the stack's height. Then r²SCAN+rVV10 relaxed its atoms for up to about eight steps at Γ, and r²SCAN at one other k-point lined up the sheet and the film's middle by the potentials at their atoms. The insulator's edges are medians over 6 cells of the glass alone, which PET-MAD quenched and r²SCAN relaxed. They are from PBE0 with 1/ε∞ of exact exchange, in one snapshot of PET-MAD's zero-point and 300 K vibrations. The sheet is cut from the 2H crystal, as r²SCAN+rVV10 relaxes that. Its edges are the free sheet's in HSE06, each moved as spin–orbit coupling moves r²SCAN's. The code is our DFT code, but for the crystal, the spin–orbit shifts and the glass's ε∞, which are VASP's.", "check_against_measurements": {"summary": "This method failed its check, against 20 barriers for holes by photoemission on MoS₂ and WS₂ of one or more layers. A change of insulator was 1.31 eV off (root mean square), where 0.5 was allowed and predicting no change gives 1.28. The values were 1.0 eV off, and the worst, one each of TiO₂ and ZnO, 2.5 eV. Three changes of channel on silica were 0.95 eV off, against 0.57. Six conduction edges by internal photoemission were from 0.4 eV too low to 1.4 eV too high. These figures are from before hydrogen was tethered to the anions in the melt. The channel's gap, which the barrier for electrons subtracts, is unchecked, as are the density, the permittivity and the bonds.", "properties": {}}, "caveats": ["The barriers rest on the dipoles of the film's faces, which the potential and the assumed amount of hydrogen set, and the standard errors leave that out. The potential feels no long-range field, and nothing keeps a film unpolarised. So a stack's barriers are for the film's middle, between faces whose own can differ by 2 eV. An insulator that is grown on a sheet may meet it quite differently, and its screening of the sheet's gap isn't included.", "A stack has a gap if r²SCAN gives it over 0.3 eV at its one k-point. The others are averaged in, and the mean is unsound if they are the majority.", "By our own rule, a cell is partly crystallised if its cations' strongest Bragg peak is over half a perfect crystal's. Glassy ones have 0.15 to 0.4 of it, and some lie between.", "The hybrid's gaps of these glasses can miss those of real films by about 2 eV either way. Silica's is 9.9 eV against a measured 8.9 (Afanas'ev and Stesmans, 2000).", "The quick quench leaves defects in some films, such as molecules of water, or silicon with under four anions."], "this_stack": {"electron_barrier_ev": 2.934, "hole_barrier_ev": 1.573, "r2scan_gap_at_one_k_point_ev": 1.653}, "mean_of_all_stacks": {"electron_barrier_ev": 2.664, "hole_barrier_ev": 1.844, "percent_with_a_gap": 100.0}, "partly_crystallised": false, "strongest_bragg_peak_of_the_cations": 0.223, "closest_pair_across_without_hydrogen": {"atoms": "Se–O", "angstrom": 2.97}, "hydrogens_on_no_anion": 0, "oxygens_with_two_or_more_hydrogens": 0, "silicons_with_under_four_anions": 0, "quench_ps": 13.8, "structure_from_learned_potential": {"lattice_angstrom": [[11.424, 0.0, 0.0], [-5.712, 9.894, 0.0], [0.0, 0.0, 25.747]], "sites_fractional": [["W", 0.1589, 0.6433, 0.0695], ["Se", 0.8275, 0.3109, 0.0035], ["Se", 0.8284, 0.3129, 0.1321], ["W", 0.3267, 0.9777, 0.069], ["Se", 0.9955, 0.6458, 0.0037], ["Se", 0.9917, 0.6445, 0.1333], ["W", 0.1609, 0.1447, 0.0683], ["Se", 0.8276, 0.8117, 0.0035], ["Se", 0.828, 0.8139, 0.1319], ["W", 0.3274, 0.4777, 0.0688], ["Se", 0.995, 0.1454, 0.0034], ["Se", 0.9942, 0.1448, 0.1328], ["W", 0.4947, 0.8106, 0.0694], ["Se", 0.1615, 0.4789, 0.0043], ["Se", 0.1602, 0.4768, 0.1335], ["W", 0.4925, 0.3104, 0.0676], ["Se", 0.1617, 0.9779, 0.0038], ["Se", 0.1604, 0.9781, 0.133], ["W", 0.6601, 0.6446, 0.0681], ["Se", 0.3268, 0.3117, 0.0035], ["Se", 0.3274, 0.3106, 0.1332], ["W", 0.8277, 0.9797, 0.0677], ["Se", 0.4937, 0.6447, 0.0041], ["Se", 0.4943, 0.6436, 0.1334], ["W", 0.6606, 0.1447, 0.0684], ["Se", 0.3269, 0.8088, 0.0063], ["Se", 0.3269, 0.8111, 0.1339], ["W", 0.8281, 0.4786, 0.0675], ["Se", 0.4935, 0.1434, 0.0041], ["Se", 0.4931, 0.1453, 0.1328], ["W", 0.9949, 0.8121, 0.0683], ["Se", 0.6606, 0.4781, 0.0032], ["Se", 0.6599, 0.4753, 0.1308], ["W", 0.995, 0.3115, 0.0683], ["Se", 0.6587, 0.9772, 0.0039], ["Se", 0.6621, 0.9795, 0.1329], ["O", 0.0142, 0.4227, 0.7841], ["Y", 0.1703, 0.9815, 0.6796], ["O", 0.6715, 0.5782, 0.5504], ["O", 0.3549, 0.6645, 0.7356], ["Y", 0.4483, 0.1466, 0.2747], ["Y", 0.7156, 0.773, 0.5174], ["Y", 0.4423, 0.8727, 0.3413], ["Si", 0.0038, 0.9885, 0.5916], ["O", 0.9465, 0.7796, 0.2756], ["Y", 0.8979, 0.6463, 0.5825], ["O", 0.3876, 0.8907, 0.4202], ["Y", 0.8315, 0.9064, 0.762], ["O", 0.2028, 0.0241, 0.3733], ["O", 0.078, 0.0597, 0.5379], ["O", 0.1448, 0.1943, 0.8746], ["Y", 0.5792, 0.1928, 0.6596], ["O", 0.2743, 0.6122, 0.5195], ["O", 0.4347, 0.9102, 0.8185], ["Si", 0.3573, 0.902, 0.628], ["O", 0.2384, 0.9736, 0.4852], ["O", 0.2459, 0.826, 0.6739], ["O", 0.6062, 0.1215, 0.7394], ["O", 0.3428, 0.9279, 0.2846], ["Y", 0.2599, 0.7909, 0.4811], ["O", 0.4801, 0.3938, 0.7756], ["O", 0.9943, 0.5265, 0.6283], ["O", 0.2891, 0.5807, 0.6231], ["O", 0.3867, 0.1789, 0.7111], ["Y", 0.5598, 0.4845, 0.6174], ["O", 0.5963, 0.6792, 0.6673], ["O", 0.522, 0.7484, 0.5668], ["O", 0.6694, 0.6636, 0.3223], ["O", 0.9674, 0.6134, 0.727], ["O", 0.9914, 0.3649, 0.8775], ["Y", 0.8913, 0.6246, 0.4477], ["Y", 0.6965, 0.305, 0.514], ["O", 0.2105, 0.6927, 0.3396], ["O", 0.7768, 0.5851, 0.6537], ["O", 0.5082, 0.9491, 0.6503], ["Y", 0.975, 0.7202, 0.8001], ["Y", 0.5171, 0.6034, 0.7418], ["Si", 0.342, 0.9584, 0.8449], ["O", 0.2735, 0.3029, 0.4656], ["Y", 0.1545, 0.0496, 0.8184], ["O", 0.7067, 0.3942, 0.722], ["O", 0.0828, 0.6206, 0.4469], ["O", 0.0469, 0.1474, 0.4094], ["O", 0.0976, 0.1073, 0.6363], ["O", 0.6096, 0.8824, 0.2678], ["Y", 0.7603, 0.1018, 0.3055], ["O", 0.8859, 0.5301, 0.3615], ["O", 0.8159, 0.9399, 0.4612], ["O", 0.93, 0.8787, 0.8398], ["O", 0.3753, 0.1105, 0.8267], ["O", 0.7461, 0.9906, 0.7068], ["O", 0.6552, 0.1658, 0.2453], ["O", 0.4725, 0.23, 0.4983], ["Y", 0.5116, 0.8871, 0.7483], ["O", 0.7738, 0.6528, 0.7539], ["Si", 0.8054, 0.5585, 0.7125], ["Y", 0.5036, 0.4299, 0.471], ["O", 0.6003, 0.3169, 0.5973], ["O", 0.8592, 0.2668, 0.3623], ["O", 0.8023, 0.2544, 0.6486], ["O", 0.0466, 0.3674, 0.6848], ["Y", 0.1389, 0.1421, 0.3224], ["Y", 0.044, 0.4424, 0.511], ["O", 0.9261, 0.8028, 0.3988], ["O", 0.9157, 0.0451, 0.2887], ["O", 0.6758, 0.9542, 0.3686], ["Y", 0.7928, 0.5745, 0.294], ["O", 0.9339, 0.1271, 0.7853], ["Y", 0.7929, 0.8355, 0.2596], ["Y", 0.4076, 0.0983, 0.4239], ["Y", 0.8111, 0.1275, 0.4347], ["O", 0.6366, 0.1688, 0.4428], ["Y", 0.1585, 0.6007, 0.6967], ["Si", 0.3572, 0.6752, 0.5724], ["O", 0.0294, 0.335, 0.5863], ["O", 0.1023, 0.3909, 0.4365], ["O", 0.3607, 0.9704, 0.908], ["O", 0.3526, 0.0396, 0.6155], ["Y", 0.141, 0.8467, 0.3205], ["Y", 0.659, 0.8713, 0.6358], ["O", 0.0457, 0.9253, 0.7484], ["O", 0.2433, 0.3587, 0.364], ["O", 0.7683, 0.288, 0.8187], ["O", 0.2172, 0.2308, 0.7648], ["Y", 0.3055, 0.1476, 0.5474], ["Y", 0.204, 0.343, 0.6271], ["Y", 0.1006, 0.3012, 0.8127], ["O", 0.7031, 0.4404, 0.4512], ["Y", 0.5768, 0.2587, 0.7882], ["Y", 0.0647, 0.5066, 0.3739], ["O", 0.3595, 0.3522, 0.5779], ["Y", 0.7309, 0.8006, 0.3917], ["Y", 0.6879, 0.3198, 0.3781], ["Y", 0.0411, 0.9697, 0.4544], ["O", 0.7107, 0.6288, 0.2214], ["O", 0.6216, 0.7943, 0.7818], ["O", 0.3275, 0.8093, 0.5761], ["O", 0.8971, 0.5094, 0.5255], ["O", 0.4804, 0.3211, 0.396], ["O", 0.9151, 0.7728, 0.5092], ["O", 0.8572, 0.2542, 0.501], ["O", 0.5343, 0.11, 0.3445], ["Si", 0.9152, 0.4138, 0.8322], ["Y", 0.8309, 0.2092, 0.7351], ["Si", 0.1728, 0.3021, 0.4215], ["O", 0.9169, 0.5482, 0.8485], ["O", 0.8396, 0.9252, 0.5898], ["O", 0.1749, 0.0189, 0.2628], ["Si", 0.3622, 0.2982, 0.7346], ["O", 0.6173, 0.3768, 0.303], ["Y", 0.4633, 0.4287, 0.3329], ["O", 0.0339, 0.8689, 0.6131], ["O", 0.6062, 0.65, 0.4477], ["O", 0.3415, 0.2656, 0.2858], ["O", 0.1807, 0.8677, 0.8302], ["Si", 0.9565, 0.3696, 0.6333], ["O", 0.3702, 0.4013, 0.6893], ["H", 0.1091, 0.9623, 0.2374], ["H", 0.6161, 0.5762, 0.2136], ["H", 0.5691, 0.892, 0.2364], ["H", 0.6949, 0.2043, 0.2123], ["H", 0.9514, 0.3388, 0.9115], ["H", 0.1213, 0.1855, 0.9108], ["H", 0.8871, 0.8678, 0.8731], ["H", 0.3707, 0.8997, 0.924]]}, "structure_after_r2scan": {"lattice_angstrom": [[11.424, 0.0, 0.0], [-5.712, 9.894, 0.0], [0.0, 0.0, 25.747]], "sites_fractional": [["W", 0.1699, 0.6342, 0.0626], ["Se", 0.8368, 0.3012, 0.9973], ["Se", 0.8379, 0.3026, 0.1264], ["W", 0.3369, 0.9683, 0.062], ["Se", 0.005, 0.6357, 0.9969], ["Se", 0.003, 0.6355, 0.1271], ["W", 0.1709, 0.1344, 0.0616], ["Se", 0.8376, 0.8018, 0.9969], ["Se", 0.8379, 0.8033, 0.1263], ["W", 0.3373, 0.4682, 0.0622], ["Se", 0.0046, 0.1356, 0.9968], ["Se", 0.0046, 0.1347, 0.1267], ["W", 0.504, 0.8012, 0.0626], ["Se", 0.1713, 0.4691, 0.9973], ["Se", 0.1707, 0.4677, 0.1273], ["W", 0.5041, 0.3014, 0.0613], ["Se", 0.1716, 0.9683, 0.9964], ["Se", 0.1709, 0.9687, 0.127], ["W", 0.6709, 0.6346, 0.0619], ["Se", 0.3373, 0.3021, 0.9968], ["Se", 0.3375, 0.3009, 0.1267], ["W", 0.8375, 0.9693, 0.0614], ["Se", 0.5039, 0.6351, 0.9973], ["Se", 0.5046, 0.6344, 0.1271], ["W", 0.6696, 0.1347, 0.0622], ["Se", 0.3366, 0.8, 0.9983], ["Se", 0.3371, 0.8018, 0.1275], ["W", 0.8375, 0.4692, 0.0615], ["Se", 0.5036, 0.1345, 0.9969], ["Se", 0.5024, 0.1352, 0.1268], ["W", 0.0052, 0.8028, 0.0617], ["Se", 0.6709, 0.4686, 0.9964], ["Se", 0.6701, 0.4668, 0.126], ["W", 0.0049, 0.3018, 0.062], ["Se", 0.6691, 0.968, 0.9972], ["Se", 0.6714, 0.9688, 0.127], ["O", 0.0015, 0.4334, 0.7797], ["Y", 0.1698, 0.9866, 0.6851], ["O", 0.6758, 0.5843, 0.5544], ["O", 0.3405, 0.6439, 0.7403], ["Y", 0.4541, 0.1501, 0.2782], ["Y", 0.7192, 0.7778, 0.5205], ["Y", 0.4391, 0.8735, 0.3438], ["Si", 0.0072, 0.9929, 0.5952], ["O", 0.941, 0.7787, 0.2783], ["Y", 0.8964, 0.6489, 0.5867], ["O", 0.3814, 0.8922, 0.422], ["Y", 0.8224, 0.9101, 0.7614], ["O", 0.204, 0.0275, 0.3757], ["O", 0.0797, 0.0621, 0.541], ["O", 0.1622, 0.2416, 0.8661], ["Y", 0.5761, 0.1952, 0.6628], ["O", 0.2729, 0.6156, 0.5214], ["O", 0.3505, 0.8766, 0.798], ["Si", 0.353, 0.9036, 0.6303], ["O", 0.2389, 0.9778, 0.4882], ["O", 0.2434, 0.8277, 0.6767], ["O", 0.5965, 0.1169, 0.7442], ["O", 0.3394, 0.9327, 0.2882], ["Y", 0.255, 0.7925, 0.4836], ["O", 0.4734, 0.3936, 0.7789], ["O", 0.9927, 0.5285, 0.6351], ["O", 0.2913, 0.584, 0.6246], ["O", 0.3961, 0.1855, 0.7123], ["Y", 0.559, 0.4893, 0.6203], ["O", 0.5987, 0.6931, 0.6721], ["O", 0.522, 0.7527, 0.5685], ["O", 0.6677, 0.6636, 0.3249], ["O", 0.9629, 0.6272, 0.7327], ["O", 0.0034, 0.3767, 0.871], ["Y", 0.8878, 0.6267, 0.4517], ["Y", 0.6958, 0.3063, 0.5176], ["O", 0.2047, 0.6931, 0.342], ["O", 0.7724, 0.5871, 0.6581], ["O", 0.5037, 0.9492, 0.653], ["Y", 0.9619, 0.7293, 0.8066], ["Y", 0.5169, 0.6064, 0.7457], ["Si", 0.3142, 0.9525, 0.8411], ["O", 0.2731, 0.3026, 0.4669], ["Y", 0.1353, 0.0629, 0.8213], ["O", 0.7063, 0.3978, 0.7274], ["O", 0.0784, 0.6212, 0.4499], ["O", 0.0462, 0.1495, 0.411], ["O", 0.1027, 0.113, 0.6389], ["O", 0.6003, 0.8797, 0.2709], ["Y", 0.7521, 0.1009, 0.3089], ["O", 0.8813, 0.5311, 0.3649], ["O", 0.8167, 0.9426, 0.4635], ["O", 0.9089, 0.8888, 0.8416], ["O", 0.3571, 0.1086, 0.8259], ["O", 0.7412, 0.9967, 0.7075], ["O", 0.6535, 0.164, 0.2449], ["O", 0.4724, 0.233, 0.5013], ["Y", 0.4929, 0.8799, 0.746], ["O", 0.7618, 0.6541, 0.7582], ["Si", 0.8003, 0.5628, 0.7175], ["Y", 0.5034, 0.4309, 0.474], ["O", 0.5983, 0.3202, 0.6007], ["O", 0.8566, 0.2675, 0.3652], ["O", 0.8028, 0.2584, 0.653], ["O", 0.0511, 0.3697, 0.689], ["Y", 0.1353, 0.141, 0.3246], ["Y", 0.0425, 0.4436, 0.514], ["O", 0.9279, 0.8058, 0.4019], ["O", 0.9044, 0.0379, 0.2938], ["O", 0.671, 0.9524, 0.372], ["Y", 0.7914, 0.5741, 0.2966], ["O", 0.9413, 0.1371, 0.7837], ["Y", 0.7824, 0.8301, 0.2641], ["Y", 0.4052, 0.1003, 0.4273], ["Y", 0.809, 0.1284, 0.4372], ["O", 0.6345, 0.1692, 0.446], ["Y", 0.146, 0.6034, 0.7036], ["Si", 0.3569, 0.6792, 0.5743], ["O", 0.0294, 0.3394, 0.5902], ["O", 0.1033, 0.394, 0.4389], ["O", 0.3923, 0.9602, 0.896], ["O", 0.3509, 0.0425, 0.6184], ["Y", 0.1381, 0.8491, 0.3236], ["Y", 0.6601, 0.8796, 0.6368], ["O", 0.0386, 0.9267, 0.7528], ["O", 0.244, 0.361, 0.366], ["O", 0.7639, 0.289, 0.8214], ["O", 0.2125, 0.2267, 0.7575], ["Y", 0.3063, 0.1521, 0.5511], ["Y", 0.2082, 0.3522, 0.6299], ["Y", 0.1121, 0.3282, 0.7979], ["O", 0.7024, 0.4403, 0.4551], ["Y", 0.5687, 0.258, 0.7915], ["Y", 0.0606, 0.508, 0.3771], ["O", 0.3607, 0.359, 0.579], ["Y", 0.7333, 0.8041, 0.3946], ["Y", 0.6875, 0.3213, 0.3818], ["Y", 0.0424, 0.9737, 0.4577], ["O", 0.7099, 0.6289, 0.2216], ["O", 0.6114, 0.8032, 0.7839], ["O", 0.3253, 0.8121, 0.5782], ["O", 0.8969, 0.5117, 0.53], ["O", 0.4813, 0.3217, 0.3985], ["O", 0.9178, 0.7775, 0.5128], ["O", 0.8568, 0.2565, 0.5035], ["O", 0.5435, 0.1108, 0.3456], ["Si", 0.9113, 0.4194, 0.8316], ["Y", 0.82, 0.2086, 0.7384], ["Si", 0.1723, 0.3038, 0.4233], ["O", 0.9112, 0.5513, 0.8505], ["O", 0.8431, 0.93, 0.5929], ["O", 0.1575, 0.0146, 0.2639], ["Si", 0.3653, 0.3014, 0.7343], ["O", 0.6163, 0.3768, 0.3055], ["Y", 0.4598, 0.4262, 0.335], ["O", 0.0342, 0.8722, 0.618], ["O", 0.615, 0.6519, 0.4512], ["O", 0.34, 0.2613, 0.2883], ["O", 0.1507, 0.8832, 0.8484], ["Si", 0.9581, 0.3722, 0.6383], ["O", 0.3818, 0.4086, 0.6892], ["H", 0.0787, 0.9446, 0.2465], ["H", 0.6157, 0.5665, 0.2152], ["H", 0.5581, 0.8888, 0.2398], ["H", 0.6957, 0.2036, 0.2123], ["H", 0.9656, 0.3343, 0.9039], ["H", 0.1363, 0.2506, 0.9006], ["H", 0.8609, 0.8791, 0.8734], ["H", 0.4146, 0.8896, 0.8991]]}, "definitions": "The barrier for holes is the channel's valence edge less the insulator's, and that for electrons is the insulator's conduction edge less the channel's. By our own rule, the glass's valence edge passes over one filled level for every 20 anions, which in oxides usually puts it 0.2 to 0.7 eV under the highest, and with nitrogen can put it further. Its conduction edge passes over up to as many empty levels that are spread over fewer than ten atoms.", "run_times": ["r²SCAN and HSE06 on the channel in our DFT code, 2 runs (3 to 12 atoms): 24 to 45 s each on 16 vCPUs (AMD EPYC, Intel Xeon).", "melt, quench and vibrations of the glass with PET-MAD, 6 runs (104 atoms): 2,905 to 3,006 s each on 4 vCPUs (AMD EPYC).", "r²SCAN relaxation of the glass in our DFT code, 6 runs (104 atoms): 149 to 583 s each on 16 vCPUs (AMD EPYC, Intel Xeon).", "levels of the glass in our DFT code, once with HSE06 and twice with dielectric-dependent PBE0, 6 runs (104 atoms): 224 to 432 s each on 16 vCPUs (AMD EPYC, Intel Xeon).", "melt and quench of the film with PET-MAD, 16 runs (129 atoms): 1,687 to 2,812 s each on 4 vCPUs (AMD EPYC).", "relaxation of the sheet on the film with PET-MAD and D3, 16 runs (165 atoms): 199 to 352 s each on 4 vCPUs (Intel Xeon).", "r²SCAN+rVV10 relaxation of the stack in our DFT code, 16 runs (165 atoms): 76 to 188 s each on 16 vCPUs (AMD EPYC)."]}